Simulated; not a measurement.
{"formula": "GdCo5P3", "space_group": "Pnma", "property": "Mössbauer parameters", "of": {"nucleus": "155Gd"}, "method": {"name": "r²SCAN", "program": "dft", "known_error": "In our tests its isomer shifts missed 17 measured ones by 0.02 mm/s on average, of a range of 0.7."}, "notes": ["The parameters are for atoms at rest. Velocities are for the γ ray of 86.5 keV. The coupling is eQVzz, for the ground level's tabulated quadrupole moment Q of +1270 mb (Stone, IAEA, INDC(NDS)-0833, 2021).", "The isomer shift is against a source in SmPd₃, from the density at the nucleus by a straight line that is fitted to the measured shifts of 17 sites. Thirteen of those sites are in closely related silicides, and none is in an oxide. In our tests on three metals, Vzz was 0.4 to 1.6 times the measured one.", "Spin–orbit coupling is left out, which can move the gradients at and beside Gd. In our tests it moved some heavy elements' by next to nothing, and Bi's in Bi₂Se₃ by over half.", "The gradients are those of the magnetic state, whose order, uneven filling of the orbitals or slight distortion can give a site a gradient or an asymmetry that the structure's symmetry forbids.", "Where the asymmetry is near 1, the signs and Vzz's axis say little.", "The remaining notes are on the crystal's structure and ground state.", "r²SCAN can give a metal moments that are too large, or that the real one lacks, and can choose the wrong order."], "caution": "The crystal's structure or ground state is in some doubt; see the notes after the results.", "values": {"sites": {"Gd": {"isomer_shift_mm_per_s": 0.5, "quadrupole_coupling_mm_per_s": -1.41, "Vzz_1e21_V_per_m2": -3.2, "asymmetry": 0.86, "Vzz_axis": "at 43° to its shortest bond (to P)"}}}, "structure": {"cell": {"a": 11.686, "b": 3.664, "c": 10.221}, "sites": [["Gd", "4c", 0.202, 0.25, 0.0823], ["Co", "4c", 0.1755, 0.25, 0.7795], ["Co", "4c", 0.1967, 0.25, 0.3828], ["Co", "4c", 0.4331, 0.25, 0.9675], ["Co", "4c", 0.4884, 0.25, 0.5936], ["Co", "4c", 0.4916, 0.25, 0.2118], ["P", "4c", 0.1123, 0.25, 0.5812], ["P", "4c", 0.3674, 0.25, 0.7725], ["P", "4c", 0.3922, 0.25, 0.3963]], "relaxed_in": "r²SCAN", "starting_structure": "a calculated one from the Materials Project"}, "ground_state": {"method": "r²SCAN", "program": "dft", "energy_above_hull_meV_per_atom": 0, "magnetic_order": "antiferromagnetic", "kind_of_order_is_decided_in_this_method": false}, "notes_on_the_results": {"notes": ["No hyperfine field is given, since in our tests at Eu and Gd its contact part was 3 to 8 times the whole measured field.", "The remaining notes are on the crystal's structure and ground state.", "The magnetic order is undecided, since the lowest states are too close to rank with confidence."]}, "run_times": {"this_property": ["r²SCAN single point with electric field gradients, 2 runs (36 atoms, spin-polarised): 12 min (120 k-points) and 22 min (240 k-points) on 16 vCPUs (Intel Xeon)."]}}